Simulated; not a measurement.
{"formula": "C9H10N2S2", "space_group": "P-1", "property": "orbital make-up of the electronic states", "method": {"name": "r²SCAN+rVV10, with Löwdin's projections of the states", "program": "our DFT code", "known_error": "In our tests on 61 crystals, our DFT code and VASP agreed within 0.05 eV on a centre and 1 point on a share nine times in ten, but another choice of orbitals often changes a share by 10 to 60% of itself, and typically moves a centre by 0.1 eV, or by 0.3 for an early metal's d and 0.7 for a metal's p."}, "notes": ["Our DFT code projects the states on free atoms' orbitals, made orthogonal by Löwdin's method, and our own script averages over energy, so counts and shares are approximate.", "A shell's centre is the mean energy of the middle 80% of its filled states, over all its element's atoms, and its marks are the means around their 10% and 90% points. Its count includes its share of the bonds, so a formally empty shell has one too.", "Energies are from the valence-band top, and states are counted down to −12 eV. A shell may have gaps between its marks, so its centre is a mean and needn't be a level. Weight in a distant band can pull a mark far out, and the centre too.", "The shares of the highest filled and the lowest empty state are means over any states that are degenerate with them. Those within 0.3 eV can differ, since a flatter band nearby can outweigh that state.", "The rest of the states lies in shells that aren't named, such as most elements' outer s, or in no orbital, as between the atoms.", "The remaining notes are on the crystal's structure and ground state.", "In a crystal of molecules, the gap in r²SCAN+rVV10 was typically 35 to 45% narrower than by G₀W₀ in our tests."], "caution": "Some of these results are doubtful; see the notes after them.", "values": {"filled_shells": {"C 2p": {"electrons_per_atom": 2.8, "centre_eV": -5.13, "lower_mark_eV": -9.5, "upper_mark_eV": -1.6}, "H 1s": {"electrons_per_atom": 0.7, "centre_eV": -6.02, "lower_mark_eV": -10.0, "upper_mark_eV": -3.1}, "N 2p": {"electrons_per_atom": 3.2, "centre_eV": -5.49, "lower_mark_eV": -10.2, "upper_mark_eV": -0.9}, "S 3p": {"electrons_per_atom": 4.0, "centre_eV": -2.17, "lower_mark_eV": -6.0, "upper_mark_eV": -0.3}}, "shares_within_0.3_eV_of_the_valence_band_top_percent": {"S 3p": 43, "C 2p": 31, "N 2p": 24, "the rest": 1}, "shares_within_0.3_eV_of_the_conduction_band_bottom_percent": {"C 2p": 66, "N 2p": 15, "S 3p": 14, "H 1s": 1, "the rest": 5}, "shares_of_the_highest_filled_state_percent": {"C 2p": 37, "S 3p": 33, "N 2p": 28, "the rest": 1}, "shares_of_the_lowest_empty_state_percent": {"C 2p": 63, "S 3p": 19, "N 2p": 11, "H 1s": 1, "the rest": 5}}, "structure": {"cell": {"a": 5.827, "b": 9.235, "c": 9.858, "alpha": 71.23, "beta": 78.11, "gamma": 78.63}, "sites": [["C", "2i", 0.0091, 0.1656, 0.1173], ["C", "2i", 0.033, 0.6937, 0.9863], ["C", "2i", 0.1031, 0.0953, 0.7463], ["C", "2i", 0.1433, 0.9448, 0.8504], ["C", "2i", 0.2282, 0.6599, 0.0585], ["C", "2i", 0.2248, 0.6814, 0.5251], ["C", "2i", 0.3388, 0.9102, 0.9229], ["C", "2i", 0.3812, 0.7686, 0.0264], ["C", "2i", 0.4297, 0.2758, 0.3467], ["H", "2i", 0.0192, 0.3543, 0.58], ["H", "2i", 0.0881, 0.3901, -0.0129], ["H", "2i", 0.1609, 0.1386, 0.173], ["H", "2i", 0.2206, 0.1783, 0.7361], ["H", "2i", 0.2587, 0.5501, 0.1405], ["H", "2i", 0.3149, 0.1935, 0.3516], ["H", "2i", 0.3236, 0.3783, 0.3707], ["H", "2i", 0.4576, 0.9956, 0.8962], ["H", "2i", 0.4621, 0.6929, 0.7596], ["H", "2i", 0.5318, 0.7427, 0.0833], ["N", "2i", 0.0618, 0.8698, 0.3325], ["N", "2i", 0.0802, 0.7246, 0.4246], ["S", "2i", 0.2337, 0.507, 0.6467], ["S", "2i", 0.3884, 0.8248, 0.5155]], "relaxed_in": "r²SCAN+rVV10", "starting_structure": "a measured one from the Crystallography Open Database"}, "ground_state": {"method": "r²SCAN+rVV10", "program": "our DFT code", "energy_above_hull_meV_per_atom": 227, "magnetic_order": "none"}, "notes_on_the_results": {"notes": ["What a shell has below the lowest energy that is counted, as in the 2s bands of N, O and F, is left out, so its count can be short. That limit may run through a band here, so the marks and centres of H 1s and N 2p may depend on it.", "The remaining notes are on the crystal's structure and ground state.", "Its volume ends 7% smaller than in the measured structure from which it began. The calculation leaves out thermal and zero-point expansion."]}, "run_times": {"this_property": ["Our DFT code, r²SCAN+rVV10 single point with density of states (46 atoms, 45 k-points, 420-point k-mesh for the density of states): 2.5 min on 16 vCPUs (Intel Xeon)."]}}